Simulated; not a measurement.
{"material": "amorphous Hf₈₂Y₁₀La₈ oxide", "nominal_atomic_percent": {"Hf": 28.18, "La": 2.75, "O": 65.64, "Y": 3.44}, "how_its_cells_were_made": "The learned potential PET-MAD-S 1.6 cooled 6 melts of about 99 atoms (starting temperature 4400 to 4500 K) at 97 to 300 K/ps, with its pressure corrected to DFT's, to 45% of their starting temperature, and then to 300 K in a few ps. VASP, in r²SCAN+rVV10 without spin, then relaxed each glass's atoms and volume at 0 K. Springs kept the hot anions from pairing. So fast a quench leaves more disorder than a real glass has, and the composition may really crystallise or unmix.", "cell": "Number 5 of 6. One cell's values scatter about the glass's.", "atoms_in_the_cell": {"Hf": 28, "La": 2, "O": 65, "Y": 4}, "structure": {"method": "A learned potential's quench, last relaxed in r²SCAN+rVV10 by our DFT code.", "cubic_cell_side_angstrom": 10.803, "positions_angstrom": {"Hf": [[2.31, 6.78, 9.47], [5.06, 1.54, 7.07], [6.68, 0.28, 9.88], [7.87, 7.01, 7.2], [4.74, 2.68, 10.64], [2.63, 10.26, 6.1], [8.42, 3.03, 9.55], [2.07, 8.98, 1.17], [5.33, 8.85, 7.8], [0.93, 5.66, 1.54], [5.43, 5.25, 8.9], [8.26, 9.03, 2.26], [1.95, 7.79, 4.15], [6.25, 7.15, 4.3], [9.7, 6.01, 4.47], [10.04, 10.63, 0.02], [10.67, 5.39, 7.66], [3.16, 5.01, 6.35], [4.65, 10.42, 3.55], [6.36, 2.18, 2.64], [2.39, 2.59, 3.55], [0.07, 0.13, 3.8], [4.06, 5.35, 1.78], [6.31, 4.28, 5.8], [9.65, 7.43, 10.55], [10.68, 8.87, 7.38], [9.89, 2.63, 1.67], [1.79, 3.58, 9.93]], "La": [[5.38, 8.15, 0.74], [7.75, 10.65, 5.71]], "O": [[4.94, 5.71, 5.23], [10.25, 4.43, 5.72], [8.23, 7.19, 3.35], [0.72, 5.34, 9.58], [5.14, 3.66, 1.61], [1.03, 10.55, 7.51], [8.28, 3.62, 0.72], [10.44, 0.6, 1.89], [1.64, 4.29, 7.52], [0.99, 7.37, 8.09], [7.64, 5.93, 5.33], [1.15, 2.03, 8.91], [2.57, 3.35, 5.29], [4.86, 1.24, 9.15], [2.63, 5.43, 0.32], [10.02, 9.18, 9.37], [1.88, 0.77, 4.69], [3.04, 1.29, 7.16], [2.08, 6.37, 5.5], [8.0, 1.25, 8.83], [2.52, 4.44, 2.74], [5.65, 9.42, 9.71], [6.39, 3.57, 9.6], [7.93, 10.28, 0.53], [4.77, 3.65, 6.96], [6.29, 7.21, 8.54], [9.91, 6.91, 6.33], [3.57, 8.95, 4.64], [6.35, 8.23, 6.05], [9.93, 1.08, 5.53], [5.68, 6.28, 2.58], [0.67, 3.71, 0.93], [1.26, 9.43, 2.96], [4.17, 1.62, 3.13], [3.77, 3.97, 9.4], [9.66, 3.77, 8.24], [0.39, 6.64, 3.32], [5.2, 5.9, 0.0], [9.77, 1.82, 10.59], [9.37, 4.5, 3.16], [2.84, 7.15, 2.32], [7.78, 7.51, 0.7], [8.68, 8.98, 7.07], [0.95, 7.4, 0.3], [6.12, 1.39, 0.71], [9.15, 9.81, 3.87], [8.37, 1.94, 2.87], [7.03, 5.06, 7.53], [6.46, 0.46, 3.63], [3.74, 6.22, 8.04], [0.33, 2.36, 3.46], [3.26, 8.27, 10.37], [9.8, 5.88, 0.97], [6.17, 8.85, 3.09], [6.87, 2.26, 6.09], [9.95, 8.9, 1.23], [4.63, 0.21, 5.58], [0.95, 9.03, 5.51], [3.46, 9.38, 7.76], [6.24, 10.63, 7.58], [2.88, 2.08, 0.14], [9.11, 6.54, 8.76], [3.86, 9.81, 1.76], [1.28, 10.36, 10.78], [6.78, 3.78, 3.86]], "Y": [[0.98, 2.2, 6.75], [2.58, 0.4, 9.24], [9.0, 2.91, 4.72], [7.76, 5.44, 1.77]]}}, "density": {"method": "The volume that VASP's r²SCAN+rVV10 gave after the learned potential's quench.", "known_error": "It was 4% from the measured density (root mean square) in 45 oxide glasses and dense films.", "g_per_cm3": 8.79}, "thermal_conductivity": {"method": "Calculated by the harmonic theory of Allen and Feldman, in r²SCAN+rVV10 without spin, by our plane-wave PAW DFT code. That relaxed the cell's atoms again at its volume, to 0.003 eV/Å, and found its force constants by perturbation theory, at 500 eV and Γ. They were interpolated to 4×4×4 wavevectors, with the long-ranged forces of the Born charges. A mode's diffusivity sums its couplings to the others by the heat flux, and we gave that sum's delta function a Gaussian's standard deviation of 1.1 meV, which is four spacings of the lower half of the modes. The modes have Bose–Einstein statistics, and the structure is frozen at every temperature. Anharmonicity, the long free paths of sound waves, any electrons' heat and a film's interfaces are left out.", "known_error": "It usually reads low, and it failed its check on films. For about 55 bulk oxide glasses at room temperature, it gave a median 0.8 of the measured value, and 0.65 to 1.1 for eight in ten. About a quarter of those were measured as diffusivities, which we multiplied by our own heat capacities. For 19 oxide and nitride films the median was 0.8 too, but that range was 0.5 to 1.6, and it predicted the changes between one laboratory's films no better than assuming none. In–Zn and In–Ga–Zn oxides read 0.45 to 0.75, and no oxide of Hf or Zr could be checked. Other temperatures are nearly unchecked, and the cold values can be much lower still, as Si₃N₄'s was at 100 K.", "at_300_k_w_per_m_k": 0.84, "along_x_y_and_z_at_300_k_w_per_m_k": [0.8, 0.87, 0.848], "by_temperature_w_per_m_k": {"100 K": 0.414, "150 K": 0.571, "200 K": 0.691, "250 K": 0.778, "300 K": 0.84, "400 K": 0.916, "500 K": 0.959, "600 K": 0.984}}, "dielectric_response": {"method": "Perturbation theory in r²SCAN+rVV10 by our DFT code, on a shifted 2×2×2 mesh, with the ions' part from the harmonic modes at Γ. One soft mode can dominate that part in a cell.", "known_error": "These weren't themselves checked against measurements. In 356 oxide cells both constants were a median 2% above those of a method in VASP, whose static constant erred by about 25% against measured oxides. That one was 1.6 to 1.8 times too high for five of nine films with much La or Zr, and only 0.4 to 0.6 of the four highest measured constants, those of Nb₂O₅, SrTa₂O₆, LaLuO₃ and a bismuth borate.", "electronic_dielectric_constant": 4.32, "static_dielectric_constant": 19.3, "mean_born_charges_e": {"Hf": 4.97, "La": 4.41, "O": -2.51, "Y": 3.85}}, "notes_on_the_results": {"remarks": ["1 of the 6 melts showed Bragg peaks at first, and ended amorphous only when cooled again, faster."]}, "run_times": ["r²SCAN+rVV10 relaxation, perturbation theory with a field and Allen–Feldman sums in our DFT code (99 atoms): 804 s on 16 vCPUs (AMD EPYC)."]}